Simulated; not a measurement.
{"formula": "MoI2", "space_group": "Cmce", "property": "relaxed structure and ground state", "method": {"name": "HSEsol", "program": "dft", "in_general": "The crystal is relaxed with density functional theory in a plane-wave PAW code, using HSEsol, a hybrid of PBEsol with a quarter of exact exchange at short range, with spin. DFT starts from a learned potential's guess (PET-MAD or PET-OMat) where that lies near the starting structure, and from the starting structure too where the guess goes far. A few collinear magnetic orders are tried wherever a moment survives, and the relaxation keeps the starting symmetry unless such an order lowers it. All this is at 0 K, for perfectly ordered crystals, without zero-point energy, spin–orbit coupling, a Hubbard U or long-range dispersion forces. Here r²SCAN relaxes each crystal first and searches its magnetic orders. HSEsol then relaxes it again on a coarser k-mesh, and its energy is corrected to the usual mesh by the change that r²SCAN shows between the two. In HSE06, where we tested it, that leaves an error of about 2 meV per atom in an insulator, and up to 20 in a metal. Where both functionals give a crystal no moments and a gap of over 0.15 eV, and r²SCAN shows that the coarser mesh displaces its structure, that is corrected in the same way.", "caveats": ["Spin–orbit coupling, which is left out, may narrow this gap. In our tests on 207 iodides, pooled over methods from PBE and r²SCAN to hybrids and G₀W₀, it took 0.2 eV off the gap in the median, and up to 0.5.", "HSEsol keeps HSE06's screening length, which HSE06's authors chose partly by its agreement with 13 solids' measured band gaps, and this crystal may have been among them."]}, "structure": {"cell": {"a": 16.454, "b": 12.561, "c": 12.549}, "sites": [["Mo", "8d", 0.113, 0, 0], ["Mo", "8f", 0, 0.0675, 0.1321], ["Mo", "8f", 0, 0.1321, 0.9325], ["I", "8d", 0.2836, 0, 0], ["I", "8f", 0, 0.1564, 0.3437], ["I", "16g", 0.1177, 0.0677, 0.7914], ["I", "16g", 0.1178, 0.2084, 0.0677]], "relaxed_in": "HSEsol", "starting_structure": "a measured one from the Crystallography Open Database", "before_relaxation": {"space_group": "Cmce", "cell": {"a": 15.803, "b": 12.562, "c": 12.562}, "sites": [["Mo", "8d", 0.1193, 0, 0], ["Mo", "8f", 0, 0.0654, 0.1356], ["Mo", "8f", 0, 0.1357, 0.9347], ["I", "8d", 0.2968, 0, 0], ["I", "8f", 0, 0.1505, 0.3492], ["I", "16g", 0.1233, 0.0736, 0.7915], ["I", "16g", 0.1237, 0.2086, 0.0733]]}}, "values": {"volume_Å3_per_atom": 36.02, "density_g_per_cm3": 5.37, "formation_energy_eV_per_atom": -0.509, "band_gap_eV": 2.65, "least_direct_gap_eV": 2.65, "magnetic_order": "none"}, "measured": ["Measured at an unlisted temperature: a = 15.803 Å, b = 12.562 Å and c = 12.562 Å (Zhurnal Neorganicheskoi Khimii 26, 1964, 1981; COD 1529547). The relaxed volume is 4.0% larger. In the measured cell, the relaxed fractional coordinates put every atom within 0.21 Å of its measured place."], "notes_on_the_results": {"notes": ["Relaxed MoI₂: space group Cmce, 36 atoms in the primitive cell, 36.02 Å³ per atom, 5.37 g/cm³", "Neighbours: Mo1, Mo2 and Mo3 have 4 Mo at 2.63 Å and 5 I at 2.75 to 2.88 Å. I1 has 1 Mo at 2.81 Å. I2 has 2 Mo at 2.88 Å (136° apart). I3 and I4 have 3 Mo at 2.75 Å.", "The strongest bonds, judged by their lengths, form layers, and the shortest contact between those is I–I at 4.09 Å.", "DFT ends in this structure both from the starting structure and from a learned potential's guess. Those two relaxations were in r²SCAN, from whose result HSEsol went on.", "Formation energy: −0.509 eV per atom, from bcc Mo (space group Im-3m) and solid I₂ (space group Cmce).", "Magnetism: no moments.", "r²SCAN had relaxed the crystal to 37.90 Å³ per atom.", "Band gap (HSEsol): 2.65 eV, direct, at a point near k = (0, 0.47, 0.4). The conduction bands are as low at the zone-boundary point k = (0.5, 0.5, 0.5), to within 0.01 eV. Spin–orbit coupling, which is left out, may narrow this gap. In our tests on 207 iodides, pooled over methods from PBE and r²SCAN to hybrids and G₀W₀, it took 0.2 eV off the gap in the median, and up to 0.5. On this structure r²SCAN's gap is 2.03 eV, and direct. Here k is in the reciprocal axes of the conventional cell."]}, "run_times": {"this_calculation": ["The learned potential PET-MAD, first guess at the structure, which DFT may not use (36 atoms): 13 s on 4 vCPUs (Intel Xeon).", "r²SCAN single point, 3 runs (36 atoms): from 20 s (8 k-points, spin-polarised) to 21 s (36 k-points) on 16 vCPUs (AMD EPYC), summing to 62 s.", "r²SCAN single point (36 atoms, 4 k-points): 51 s on 4 vCPUs (Intel Xeon).", "r²SCAN relaxation, 3 runs (36 atoms): from 23 s (32 k-points, 2 steps) to 35 s (8 k-points, 6 steps) on 16 vCPUs, summing to 86 s.", "HSEsol relaxation (36 atoms, 4 k-points, 7 steps): 24 min on 32 vCPUs (AMD EPYC).", "r²SCAN single point with band energies, 4 runs (36 atoms, 8 k-points): from 14 s (bands at 6 k-points) to 48 s (bands at 25 k-points) on 16 vCPUs (AMD EPYC), summing to 2.1 min.", "HSEsol single point with band energies (36 atoms, 4 k-points, bands at 2 k-points): 3.0 min on 32 vCPUs (AMD EPYC).", "Together these used 16 vCPU-hours."]}}